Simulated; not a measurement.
{"formula": "Cu3NbSe4", "space_group": "P-43m", "property": "an insulator's quasiparticle gap, as photoemission measures it", "method": {"name": "G₀W₀, starting from the crystal as relaxed in r²SCAN", "program": "dft", "settings": {"start": "PBE"}, "as_run": ["G₀W₀ from PBE, by the DFT code, on the structure that r²SCAN relaxed in the DFT code, with the screening's full dependence on frequency and without spin–orbit coupling or phonons."], "by_quantity": ["band gap, least direct gap: G₀W₀ from PBE"], "in_general": "One step of many-body perturbation theory corrects a starting functional's band edges for screened exchange and correlation. Excitons, phonons and spin–orbit coupling, which usually lower absorption edges, are left out. Started from r²SCAN it averaged 0.1 eV above 24 simple solids' measured gaps, and started from HSE06 0.3, scattering by 0.2. Those tests extrapolated the basis, where this calculation takes the DFT code's correction for it, and their errors needn't hold where compact d or f levels form a band edge. The DFT code calculates the quasiparticle levels. Our own scripts extrapolate them in k-points, apply the DFT code's correction for the incomplete basis, interpolate the corrections onto the crystal's denser bands, and for heavy atoms may estimate spin–orbit coupling from its effect in r²SCAN.", "caveats": ["One step of GW depends on its start. From PBE it usually leaves gaps too narrow, most with shallow filled d levels, or where it more than doubles PBE's gap."]}, "notes": ["G₀W₀ from PBE, by the DFT code, on the structure that r²SCAN relaxed in the DFT code, with the screening's full dependence on frequency and without spin–orbit coupling or phonons."], "caution": "Some of these results are doubtful; see the notes after them.", "structure": {"cell": {"a": 5.663}, "sites": [["Cu", "3c", 0, 0.5, 0.5], ["Nb", "1b", 0.5, 0.5, 0.5], ["Se", "4e", 0.2505, 0.2505, 0.2505]], "relaxed_in": "r²SCAN", "starting_structure": "a calculated one from the Materials Project"}, "values": {"band_gap_by_G₀W₀_from_PBE_in_eV": 2.36, "least_direct_gap_by_G₀W₀_from_PBE_in_eV": 2.81, "excess_of_the_least_direct_gap_over_the_band_gap_by_G₀W₀_from_PBE_in_eV": 0.44}, "notes_on_the_results": {"notes": ["Band gap by G₀W₀: 2.36 eV, indirect, from R to X. The least direct gap is 2.81 eV, at X.", "In PBE, G₀W₀'s two edge states lie 1.38 eV apart. With bare exact exchange in place of PBE's exchange and correlation they would lie 9.7 eV apart, so screening takes back 7.3 eV. The quasiparticles' weights Z are 0.71 at the top and 0.74 at the bottom.", "Convergence: 32 k-points, with the screening and the empty bands cut off at 100 eV, give an unconverged 2.25 eV between the final edge states. Extrapolating the mesh, from 16 and 32 points, changes that by 0.00 eV. The DFT code's own correction for the incomplete basis, taken from two further runs on that finer mesh, one without it and one with it and with the program's own choice of bands and screening cutoff, changes those states' separation by +0.11 eV. The numerical error is about ±0.25 eV, mostly from the basis. That error's share from the basis isn't measured for this crystal, but is taken as 40% of the correction, and at least 0.25 eV.", "The compact d levels of Cu converge very slowly with the basis in GW, so where they form a band edge, the gap rests on the DFT code's correction for that basis, and may be off by a few tenths of an eV. Spin–orbit coupling changes r²SCAN's gap by under 0.02 eV."], "on_the_method": {"caveats": ["The compact d levels of Cu converge very slowly with the basis in GW, so where they form a band edge, the gap rests on the DFT code's correction for that basis, and may be off by a few tenths of an eV.", "The numerical error is about ±0.25 eV, mostly from the basis. That error's share from the basis isn't measured for this crystal, but is taken as 40% of the correction, and at least 0.25 eV."], "uncertainty_of_the_calculation": {"band gap": "0.25 eV"}}}, "run_times": {"this_calculation": ["G₀W₀@PBE quasiparticle energies with their ground state, 2 runs (8 atoms, 479 bands, 100 eV screening cutoff): 85 s (16 k-points) and 2.6 min (32 k-points) on 4 vCPUs (AMD EPYC).", "G₀W₀@PBE quasiparticle energies without the basis correction, with their ground state (8 atoms, 32 k-points, 479 bands, 100 eV screening cutoff): 75 s on 4 vCPUs (Intel Xeon).", "G₀W₀@PBE quasiparticle energies with the basis correction, with their ground state (8 atoms, 32 k-points, 328 bands, 101 eV screening cutoff): 75 s on 4 vCPUs (Intel Xeon).", "r²SCAN single point with band energies (8 atoms, 54 k-points, bands at 3 k-points): 7 s on 4 vCPUs (AMD EPYC).", "r²SCAN+SOC single point with band energies (8 atoms, 54 k-points, with a search for the band edges over many further k-points): 9 s on 16 vCPUs (AMD EPYC).", "Together these used 29 vCPU-minutes."]}}